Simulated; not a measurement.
{"formula": "EuSc(BO3)2", "space_group": "R-3", "property": "refractive index and optical absorption", "method": {"name": "r²SCAN by independent particles, moved to HSE06's gap, without excitons, local fields, phonons or spin–orbit coupling", "program": "dft", "known_error": "We have no test on magnets, and in our tests on 54 other crystals with direct gaps over 1.2 eV, it missed the refractive index measured below the gap by 3% on average."}, "notes": ["Spin–orbit coupling, which is left out, splits a partly filled f shell, and may change the gap and this spectrum markedly.", "The onsets share the error of HSE06's gap. We have no test on trivalent europium, whose empty 4f level may set the gap, and in our tests on three chalcogenides of divalent europium, whose gaps start from 4f levels, HSE06 was 1 to 1.5 eV narrower than the measured gap.", "Coordinates of k are in the reciprocal axes of the conventional cell.", "The remaining notes are on the crystal's structure and ground state.", "r²SCAN puts Eu's filled 4f levels too high, which narrows the gap of a compound of divalent Eu or closes it, and its volume can be 5% too small. It also binds trivalent Eu too weakly, by about 0.6 eV for each Eu atom beyond its usual error, in our test against measurement.", "Beside the open 4f shell of trivalent Ce, Eu or Yb, the gap in r²SCAN usually opens at the 4f levels, and was 4 to 8 times too narrow in our tests on five oxides.", "r²SCAN can choose the wrong magnetic order, or give one to a crystal that really has none."], "caution": "Some of these results are doubtful; see the notes after them.", "structure": {"cell": {"a": 4.906, "c": 16.209}, "sites": [["Eu", "3a", 0, 0, 0], ["Sc", "3b", 0, 0, 0.5], ["B", "6c", 0, 0, 0.2434], ["O", "18f", 0.0278, 0.2933, 0.2449]], "relaxed_in": "r²SCAN", "starting_structure": "a calculated one, made by putting other elements into a structure from the Materials Project or the Crystallography Open Database and relaxing it with the learned potential PET-OMat"}, "values": {"refractive_index_at_long_wavelengths": 1.83, "electronic_permittivity": 3.35, "refractive_index_at_589_nm": 1.89, "refractive_index_at_589_nm_by_polarisation": {"across c": 1.92, "along c": 1.81}, "birefringence_at_long_wavelengths": 0.117, "birefringence_at_589_nm": 0.153, "abbe_number": 14, "onset_of_direct_absorption_at_1_per_μm_eV": 3.03, "onset_above_band_gap_eV": 0.07, "onset_of_direct_absorption_at_10_per_μm_eV": 3.09, "direct_absorption_at_589_nm_per_μm": 0, "efficiency_of_an_ideal_solar_cell_0.5_μm_thick_by_direct_absorption_percent": 4.2}, "ground_state": {"method": "r²SCAN", "program": "dft", "energy_above_hull_meV_per_atom": 22, "magnetic_order": "ferromagnetic", "kind_of_order_is_decided_in_this_method": false}, "notes_on_the_results": {"notes": ["Every transition is moved up by 2.58 eV, which makes the least direct gap 3.03 eV, as in HSE06. The band gap in HSE06 is 2.96 eV, and without phonons nothing is absorbed between the two.", "The transition across r²SCAN's least direct gap, at a point near k = (0.51, −0.42, 0.73), is forbidden or nearly so: its Kane energy 2|p|²/m is under 0.01 eV. No transition at that point up to 3.0 eV higher has a mean Kane energy of 1 eV. But absorption is strong just above that gap, so the transition across the least direct gap doesn't describe the edge.", "The polarisations' onsets lie close together: their spread, from where one reaches 1 per μm to where all do, is 0.01 eV.", "Up to 10 eV, the mean ε₂, smoothed by 0.1 eV, has peaks of 1.3 at 3.2 eV, 1.7 at 3.8 eV, 0.46 at 5.2 eV and 3.3 at 9.4 eV.", "Sunlight (AM1.5G) offers 2.1 mA/cm² above the band gap of 2.96 eV, of which a film 500 nm thick on a mirror, with no reflection at its front, absorbs 1.7 by direct transitions. With only the radiative loss of a perfect absorber with that gap, a film's efficiency would be 4.2%. That is as uncertain as the absorption near the edge.", "The shift exceeds the gap that it corrects, so the strength of the absorption near the edge is uncertain. Where that absorption is strong, the index is uncertain too, even at long wavelengths. In a magnet one shift for all transitions is crude, and those within an ion's own shell, which colour many such crystals, are missing. Its magnetic order, with its orbitals, has less symmetry than the given structure, and so adds to any difference between polarisations. Domains, or warmth, would average that part out. Local fields, which are strong in a molecule or a molecular ion, would lower the index most along its bonds, and can halve the birefringence. r²SCAN misplaces the f levels of Eu, so the transitions from or to them are unreliable.", "The order of its spins splits polarisations that the given structure makes alike, so the spread of the onsets is unsure, and the birefringence may owe something to that order.", "The remaining notes are on the crystal's structure and ground state.", "Its Eu has a moment of about 6 μB, which marks it as trivalent, or nearly so. The real trivalent ion has no moment in its ground state, since its orbital moment, which is left out here, cancels its spin. r²SCAN also puts its one empty majority-spin 4f level at or just above the Fermi level, which closes any real gap or makes it far too narrow.", "The magnetic order is undecided, since the lowest states are too close to rank with confidence.", "A distortion to a lower symmetry strains the crystal by up to 0.9% and shifts atoms by up to 0.02 Å, which is averaged out in the structure that is given."]}, "run_times": {"this_property": ["HSE06 single point with band energies (10 atoms, 80 k-points, bands at 8 k-points, spin-polarised): 46 s on 16 vCPUs (Intel Xeon).", "r²SCAN single point with independent-particle optics (10 atoms, 360 k-points, 180-point k-mesh for the optics, 82 bands, k·p interpolation between the k-points, spin-polarised): 46 s on 16 vCPUs (Intel Xeon).", "r²SCAN single point with independent-particle optics (10 atoms, 360 k-points, 1 k-point for the optics, 29 empty bands, spin-polarised): 65 s on 16 vCPUs (Intel Xeon).", "Together these used 42 vCPU-minutes."]}}